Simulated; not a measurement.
{"formula": "C22H27CoO6Ti", "space_group": "P1", "property": "orbital make-up of the electronic states", "method": {"name": "r²SCAN+rVV10, with Löwdin's projections of the states", "program": "our DFT code", "known_error": "In our tests on 61 crystals, our DFT code and VASP agreed within 0.05 eV on a centre and 1 point on a share nine times in ten, but another choice of orbitals often changes a share by 10 to 60% of itself, and typically moves a centre by 0.1 eV, or by 0.3 for an early metal's d and 0.7 for a metal's p."}, "notes": ["Our DFT code projects the states on free atoms' orbitals, made orthogonal by Löwdin's method, and our own script averages over energy, so counts and shares are approximate.", "A shell's centre is the mean energy of the middle 80% of its filled states, over all its element's atoms, and its marks are the means around their 10% and 90% points. Its count includes its share of the bonds, so a formally empty shell has one too.", "What a shell has below the lowest energy that is counted, as in the 2s bands of N, O and F, is left out, so its count can be short.", "Energies are from the valence-band top, and states are counted down to −12 eV. A shell may have gaps between its marks, so its centre is a mean and needn't be a level. Weight in a distant band can pull a mark far out, and the centre too.", "The shares of the highest filled and the lowest empty state are means over any states that are degenerate with them. Those within 0.3 eV can differ, since a flatter band nearby can outweigh that state.", "The rest of the states lies in shells that aren't named, such as most elements' outer s, or in no orbital, as between the atoms. Most metals' empty p shells aren't projected on, so their neighbours' counts and shares take in part of that weight.", "The remaining notes are on the crystal's structure and ground state.", "In a crystal of molecules, the gap in r²SCAN+rVV10 was typically 35 to 45% narrower than by G₀W₀ in our tests."], "structure": {"cell": {"a": 7.44, "b": 9.414, "c": 9.44, "alpha": 112.07, "beta": 97.01, "gamma": 112.53}, "sites": [["Ti", "1a", 0.0064, -0.0029, -0.0001], ["Co", "1a", 0.1245, 0.7388, 0.4232], ["H", "1a", 0.0555, 0.3291, 0.3117], ["H", "1a", 0.0846, 0.3611, 0.0542], ["H", "1a", 0.1222, 0.1651, 0.7793], ["H", "1a", 0.1616, 0.2623, 0.4396], ["H", "1a", 0.2257, 0.7778, 0.9491], ["H", "1a", 0.2738, 0.9721, 0.2551], ["H", "1a", 0.2905, 0.9772, 0.8], ["H", "1a", 0.389, 0.3, 0.3005], ["H", "1a", 0.3997, 0.3026, 0.0221], ["H", "1a", 0.4154, 0.4108, 0.8109], ["H", "1a", 0.4559, 0.6258, 0.8786], ["H", "1a", 0.5579, 0.5668, 1.0139], ["H", "1a", 0.551, 0.8547, 0.8274], ["H", "1a", 0.5807, 0.3996, 0.5918], ["H", "1a", 0.5754, 0.5968, 0.6311], ["H", "1a", 0.6068, 0.9823, 0.4152], ["H", "1a", 0.6277, 0.9138, 0.1438], ["H", "1a", 0.7268, 0.1693, 0.0809], ["H", "1a", 0.7393, 0.2444, 0.3767], ["H", "1a", 0.7243, 0.3522, 0.8155], ["H", "1a", 0.7725, 0.8216, 0.2045], ["H", "1a", 0.8078, 0.5843, 0.629], ["H", "1a", 0.7981, 0.8517, 0.6424], ["H", "1a", 0.8582, 0.0151, 0.4848], ["H", "1a", 0.8744, 0.5335, 1.0066], ["H", "1a", 0.9126, 0.3119, 0.5628], ["H", "1a", 0.9635, 0.5147, 0.8376], ["C", "1a", -0.0037, 0.126, 0.8257], ["C", "1a", 0.0216, 0.2352, 0.3585], ["C", "1a", 0.1823, 0.665, 0.5571], ["C", "1a", 0.2303, 0.963, 0.5175], ["C", "1a", 0.2322, 0.6854, 0.2696], ["C", "1a", 0.2743, 0.915, 0.0053], ["C", "1a", 0.2999, 0.0173, 0.1663], ["C", "1a", 0.3025, 0.0193, 0.9257], ["C", "1a", 0.3554, 0.1892, 0.1894], ["C", "1a", 0.362, 0.191, 0.0427], ["C", "1a", 0.5257, 0.5463, 0.8901], ["C", "1a", 0.6682, 0.5404, 0.6619], ["C", "1a", 0.6929, 0.9629, 0.8491], ["C", "1a", 0.7197, 0.5881, 0.8403], ["C", "1a", 0.7596, 0.0313, 0.4032], ["C", "1a", 0.7592, 0.9393, 0.2332], ["C", "1a", 0.787, 0.1278, 0.9833], ["C", "1a", 0.8278, 0.4915, 0.8774], ["C", "1a", 0.8524, 0.2201, 0.4354], ["C", "1a", 0.8238, 0.9604, 0.7524], ["C", "1a", 0.8579, 0.6463, 0.3514], ["C", "1a", 0.9762, 0.2289, 0.9704], ["O", "1a", 0.2185, 0.6154, 0.6471], ["O", "1a", 0.3047, 0.1136, 0.579], ["O", "1a", 0.3088, 0.6569, 0.1697], ["O", "1a", 0.6812, 0.5884, 0.3092], ["O", "1a", 0.8549, 0.7697, 0.9326], ["O", "1a", 0.9454, 0.0625, 0.2232]], "relaxed_in": "r²SCAN+rVV10", "starting_structure": "a measured one from the Crystallography Open Database"}, "values": {"filled_shells": {"Ti 3d": {"electrons_per_atom": 2.3, "centre_eV": -2.64, "lower_mark_eV": -6.5, "upper_mark_eV": -1.1}, "Co 3d": {"electrons_per_atom": 7.8, "centre_eV": -1.56, "lower_mark_eV": -5.5, "upper_mark_eV": 0.0}, "H 1s": {"electrons_per_atom": 0.7, "centre_eV": -5.76, "lower_mark_eV": -9.5, "upper_mark_eV": -3.3}, "C 2p": {"electrons_per_atom": 2.8, "centre_eV": -5.09, "lower_mark_eV": -8.7, "upper_mark_eV": -1.8}, "O 2p": {"electrons_per_atom": 4.5, "centre_eV": -5.53, "lower_mark_eV": -8.7, "upper_mark_eV": -1.5}}, "shares_within_0.3_eV_of_the_valence_band_top_percent": {"Co 3d": 44, "C 2p": 24, "O 2p": 19, "the rest": 12}, "shares_within_0.3_eV_of_the_conduction_band_bottom_percent": {"Ti 3d": 72, "O 2p": 13, "C 2p": 11, "H 1s": 1, "the rest": 3}, "shares_of_the_highest_filled_state_percent": {"Co 3d": 44, "C 2p": 23, "O 2p": 19, "the rest": 13}, "shares_of_the_lowest_empty_state_percent": {"Ti 3d": 72, "O 2p": 13, "C 2p": 12, "H 1s": 1, "the rest": 3}}, "ground_state": {"method": "r²SCAN+rVV10", "program": "our DFT code", "energy_above_hull_meV_per_atom": 217, "magnetic_order": "none"}, "notes_on_the_results": {"notes": ["The remaining notes are on the crystal's structure and ground state.", "Its volume ends 6% smaller than in the measured structure from which it began. The calculation leaves out thermal and zero-point expansion."]}, "run_times": {"this_property": ["Our DFT code, r²SCAN+rVV10 single point with density of states (57 atoms, 48 k-points, 441-point k-mesh for the density of states): 4.9 min on 16 vCPUs (AMD EPYC)."]}}